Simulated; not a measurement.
{"material": "amorphous Hf₁O₁.₂₂N₀.₅₂ on Si₃Ge", "family": "amorphous insulators on silicon, germanium and other cubic channels", "design": {"channel": "Si3Ge", "host": "Hf", "guest": "Hf", "share": 0.5, "nitrogen": 0.3}, "what": "one periodic stack of amorphous Hf₁O₁.₂₂N₀.₅₂ and Si₃Ge(001), with two interfaces", "formula": "Hf42Ge24N26O61Si64", "method": "A stack is periodic, with two abrupt interfaces on Si₃Ge(001), and has no native oxide, interlayer, hydrogen or fixed charge. The insulator has just enough extra anions to take the electrons of the faces' cut bonds. The channel is an unstrained, ordered cell of eight atoms, and not a random alloy. The insulator was melted and quenched between the faces by the learned potential PET-MAD, with every mass set to 25 u, under restraints that keep the channel whole, its back bonds free of anions, the anions apart and the film unpolarised. Then r²SCAN relaxed it for up to about eight steps at one k-point, with the channel's inner planes held, and lined up the two sides by the potentials at their atoms. The insulator's edges are medians over 6 cells of the glass alone, which PET-MAD quenched and r²SCAN relaxed. They are from PBE0 with 1/ε∞ of exact exchange, in one snapshot of PET-MAD's zero-point and 300 K vibrations. The channel's edges are HSE06's at r²SCAN's lattice, with the valence edge raised as spin–orbit coupling raises r²SCAN's. The code is our DFT code, but for the channel's lattice and spin–orbit shift and the glass's ε∞, which are VASP's.", "check_against_measurements": {"summary": "This method failed its check, against internal photoemission from one group on 12 channels and photoemission from seven groups on silicon. Between channels, a change in the insulator's conduction edge over the channel's valence edge was 0.68 eV off (root mean square), where 0.5 was allowed and predicting no change gives 0.70. A change of insulator was 0.69 eV off for electrons, against 0.64, and 0.87 for holes, against 0.92. Without silica, both were about twice as far off as predicting no change. Against internal photoemission, the conduction edges of insulators other than silica lay 0.5 eV too low on silicon, on average, and 0.5 eV too high on germanium. Barriers for holes were 0.7 eV too high on average, and Al₂O₃'s and HfO₂'s on silicon 0.9 to 2.3 eV too high. Nine of the alloy channels weren't compared, SiGe among them. The channel's gap, which the barrier for electrons subtracts, is unchecked, as are the density, the permittivity and the bonds.", "properties": {}}, "caveats": ["The potential feels no long-range field, and it sets where the ions near the interface end up, and so the interface's dipole. Melting eight pairs again in r²SCAN moved their mean barriers by up to 0.7 eV, and the standard errors leave that out.", "A stack has a gap if r²SCAN gives it over 0.3 eV at its one k-point. The others are averaged in, and the mean is unsound if they are the majority.", "By our own rule, a cell is partly crystallised if its cations' strongest Bragg peak is over half a perfect crystal's. Glassy ones have 0.15 to 0.4 of it, and some lie between.", "The hybrid's gaps of these glasses can miss those of real films by about 2 eV either way. Silica's is 9.9 eV against a measured 8.9 (Afanas'ev and Stesmans, 2000)."], "against_photoemission": "This very pair wasn't compared. In the check's HfO₂ on Si, the insulator's conduction edge over the channel's valence edge is 0.65 eV below the median of 3 series of measurements (whose values span 0.1 eV), and the barrier for holes is 1.12 eV above the median of 6 series of measurements (whose values span 0.6 eV). Nitrogen moves the valence edge, and this design may miss by another amount.", "this_stack": {"electron_barrier_ev": 1.687, "hole_barrier_ev": 1.709, "r2scan_gap_at_one_k_point_ev": 0.382}, "mean_of_all_stacks": {"electron_barrier_ev": 1.477, "hole_barrier_ev": 1.916, "percent_with_a_gap": 70.0}, "partly_crystallised": false, "strongest_bragg_peak_of_the_cations": 0.242, "mean_atom_of_the_channel_faces": {"bonds_to_insulator_anions": 1.875, "bonds_to_insulator_cations": 0.0, "bonds_along_the_face": 0.125, "share_with_under_four_bonds": 0.0}, "largest_force_left_ev_angstrom": 0.043, "quench_ps": 13.8, "structure_from_learned_potential": {"lattice_angstrom": [[10.99, 0.0, 0.0], [0.0, 10.99, 0.0], [0.0, 0.0, 29.737]], "sites_fractional": [["Si", 0.963, 0.9821, 0.4607], ["Si", 0.2966, 0.2933, 0.4664], ["Si", 0.0434, 0.512, 0.4695], ["Si", 0.2244, 0.7503, 0.4546], ["Si", 0.5331, 0.0255, 0.4651], ["Si", 0.7244, 0.2404, 0.4663], ["Si", 0.4501, 0.4645, 0.4614], ["Si", 0.7779, 0.7761, 0.4693], ["Ge", 0.1332, 0.3677, 0.4188], ["Si", 0.3825, 0.132, 0.421], ["Ge", 0.1058, 0.8819, 0.411], ["Si", 0.3736, 0.63, 0.4161], ["Ge", 0.613, 0.3742, 0.4177], ["Si", 0.8649, 0.1329, 0.4172], ["Ge", 0.6319, 0.874, 0.4186], ["Si", 0.882, 0.6219, 0.4247], ["Si", 0.9997, 0.2484, 0.3717], ["Ge", 0.2525, 0.0067, 0.3718], ["Si", 0.992, 0.7409, 0.3695], ["Ge", 0.2498, 0.502, 0.3695], ["Si", 0.4977, 0.2477, 0.3693], ["Ge", 0.7498, 0.0024, 0.3692], ["Si", 0.5035, 0.7508, 0.3711], ["Ge", 0.7512, 0.5031, 0.3739], ["Si", 0.1236, 0.1264, 0.3234], ["Si", 0.3764, 0.3736, 0.3234], ["Si", 0.1236, 0.6264, 0.3234], ["Si", 0.3764, 0.8736, 0.3234], ["Si", 0.6236, 0.1264, 0.3234], ["Si", 0.8764, 0.3736, 0.3234], ["Si", 0.6236, 0.6264, 0.3234], ["Si", 0.8764, 0.8736, 0.3234], ["Si", 0.9986, 0.0014, 0.2782], ["Si", 0.2514, 0.2486, 0.2782], ["Si", 0.9986, 0.5014, 0.2782], ["Si", 0.2514, 0.7486, 0.2782], ["Si", 0.4986, 0.0014, 0.2782], ["Si", 0.7514, 0.2486, 0.2782], ["Si", 0.4986, 0.5014, 0.2782], ["Si", 0.7514, 0.7486, 0.2782], ["Ge", 0.1236, 0.3736, 0.232], ["Si", 0.3764, 0.1264, 0.232], ["Ge", 0.1236, 0.8736, 0.232], ["Si", 0.3764, 0.6264, 0.232], ["Ge", 0.6236, 0.3736, 0.232], ["Si", 0.8764, 0.1264, 0.232], ["Ge", 0.6236, 0.8736, 0.232], ["Si", 0.8764, 0.6264, 0.232], ["Si", 0.9986, 0.2486, 0.1848], ["Ge", 0.2514, 0.0014, 0.1848], ["Si", 0.9986, 0.7486, 0.1848], ["Ge", 0.2514, 0.5014, 0.1848], ["Si", 0.4986, 0.2486, 0.1848], ["Ge", 0.7514, 0.0014, 0.1848], ["Si", 0.4986, 0.7486, 0.1848], ["Ge", 0.7514, 0.5014, 0.1848], ["Si", 0.1236, 0.1264, 0.1386], ["Si", 0.3764, 0.3736, 0.1386], ["Si", 0.1236, 0.6264, 0.1386], ["Si", 0.3764, 0.8736, 0.1386], ["Si", 0.6236, 0.1264, 0.1386], ["Si", 0.8764, 0.3736, 0.1386], ["Si", 0.6236, 0.6264, 0.1386], ["Si", 0.8764, 0.8736, 0.1386], ["Si", 0.9955, 0.0039, 0.0904], ["Si", 0.2517, 0.2489, 0.0933], ["Si", 0.9939, 0.5091, 0.0937], ["Si", 0.2445, 0.7538, 0.0952], ["Si", 0.4917, 0.0076, 0.095], ["Si", 0.7539, 0.2452, 0.0901], ["Si", 0.5055, 0.4924, 0.0909], ["Si", 0.7527, 0.7458, 0.0938], ["Ge", 0.1184, 0.3749, 0.052], ["Si", 0.3781, 0.1331, 0.0447], ["Ge", 0.1169, 0.8711, 0.0455], ["Si", 0.3705, 0.626, 0.0539], ["Ge", 0.6197, 0.3521, 0.0392], ["Si", 0.8779, 0.1247, 0.0391], ["Ge", 0.6137, 0.8692, 0.0553], ["Si", 0.8794, 0.6363, 0.0435], ["Si", 0.0015, 0.2731, 0.9976], ["Ge", 0.2648, 0.9851, 0.0016], ["Si", 0.0183, 0.7397, 0.9921], ["Ge", 0.2311, 0.5231, 0.0071], ["Si", 0.5146, 0.1998, 0.9866], ["Ge", 0.7116, 0.0004, 0.0024], ["Si", 0.4669, 0.7678, 0.01], ["Ge", 0.7739, 0.4805, 0.0007], ["Hf", 0.1112, 0.9371, 0.9022], ["Hf", 0.082, 0.9926, 0.7936], ["N", 0.9614, 0.7282, 0.7352], ["O", 0.6555, 0.4859, 0.5869], ["O", 0.4944, 0.1599, 0.8514], ["N", 0.2829, 0.0703, 0.6742], ["O", 0.6359, 0.4316, 0.7047], ["O", 0.0729, 0.8015, 0.664], ["O", 0.3914, 0.8818, 0.9847], ["O", 0.4964, 0.5135, 0.5107], ["Hf", 0.3266, 0.5309, 0.7979], ["Hf", 0.5422, 0.8956, 0.9252], ["N", 0.0577, 0.2459, 0.5836], ["Hf", 0.5475, 0.0077, 0.8264], ["O", 0.6794, 0.8989, 0.7865], ["O", 0.4309, 0.8842, 0.7874], ["Hf", 0.2721, 0.3095, 0.9336], ["N", 0.1207, 0.6279, 0.9838], ["N", 0.024, 0.9941, 0.5865], ["O", 0.1585, 0.4448, 0.8019], ["O", 0.0584, 0.4771, 0.5245], ["Hf", 0.1688, 0.9394, 0.6349], ["O", 0.2362, 0.7924, 0.9065], ["O", 0.2217, 0.5565, 0.5863], ["N", 0.6761, 0.7057, 0.6983], ["O", 0.8421, 0.831, 0.6363], ["N", 0.746, 0.2442, 0.7412], ["Hf", 0.5858, 0.6298, 0.5505], ["O", 0.0824, 0.0998, 0.8597], ["O", 0.3088, 0.3179, 0.6182], ["N", 0.244, 0.8176, 0.5058], ["Hf", 0.3457, 0.4105, 0.6815], ["N", 0.7991, 0.4937, 0.8445], ["N", 0.3113, 0.6033, 0.8632], ["O", 0.7859, 0.2963, 0.6304], ["O", 0.8317, 0.5247, 0.667], ["N", 0.9987, 0.7894, 0.9366], ["Hf", 0.162, 0.7244, 0.7178], ["O", 0.107, 0.2548, 0.9598], ["N", 0.0258, 0.5043, 0.8908], ["O", 0.9759, 0.7187, 0.5609], ["O", 0.4648, 0.2556, 0.6822], ["Hf", 0.9265, 0.8864, 0.6934], ["O", 0.5302, 0.8915, 0.7039], ["O", 0.785, 0.1336, 0.5736], ["N", 0.2455, 0.2631, 0.5196], ["O", 0.4302, 0.7162, 0.5711], ["Hf", 0.745, 0.0597, 0.751], ["N", 0.8729, 0.8858, 0.4927], ["O", 0.0325, 0.0297, 0.6719], ["Hf", 0.137, 0.675, 0.542], ["O", 0.407, 0.4181, 0.7495], ["O", 0.7734, 0.7465, 0.8629], ["O", 0.2826, 0.0354, 0.5821], ["Hf", 0.87, 0.8056, 0.8018], ["O", 0.4252, 0.9367, 0.875], ["O", 0.7082, 0.9038, 0.5768], ["O", 0.7031, 0.7065, 0.5099], ["N", 0.4557, 0.2765, 0.9423], ["Hf", 0.9332, 0.1576, 0.6207], ["Hf", 0.5579, 0.2936, 0.7438], ["Hf", 0.4368, 0.588, 0.9139], ["O", 0.7513, 0.5277, 0.9441], ["O", 0.5246, 0.7308, 0.8802], ["Hf", 0.134, 0.264, 0.8264], ["O", 0.8798, 0.4515, 0.7586], ["O", 0.4539, 0.5467, 0.6489], ["O", 0.506, 0.6353, 0.7957], ["Hf", 0.1794, 0.3756, 0.5671], ["O", 0.8969, 0.3683, 0.9778], ["N", 0.637, 0.1266, 0.488], ["Hf", 0.8854, 0.1345, 0.8695], ["Hf", 0.3212, 0.6676, 0.6302], ["N", 0.9555, 0.2986, 0.8394], ["N", 0.1457, 0.1538, 0.7721], ["O", 0.9197, 0.0282, 0.9244], ["O", 0.769, 0.1237, 0.8177], ["O", 0.6618, 0.9592, 0.8807], ["N", 0.9764, 0.2492, 0.6806], ["Hf", 0.3566, 0.9427, 0.7183], ["Hf", 0.4063, 0.1569, 0.6279], ["O", 0.7205, 0.8704, 0.9608], ["O", 0.0515, 0.0679, 0.4906], ["Hf", 0.5808, 0.7689, 0.7535], ["Hf", 0.7873, 0.3251, 0.8056], ["Hf", 0.1351, 0.1102, 0.5455], ["O", 0.5464, 0.2166, 0.5807], ["N", 0.2877, 0.4949, 0.9474], ["Hf", 0.7017, 0.3089, 0.5714], ["O", 0.6021, 0.3457, 0.8095], ["N", 0.9151, 0.9637, 0.7611], ["Hf", 0.1477, 0.6253, 0.9147], ["O", 0.5546, 0.1056, 0.7627], ["O", 0.1828, 0.902, 0.7463], ["Hf", 0.8582, 0.4228, 0.905], ["N", 0.1342, 0.6349, 0.4728], ["O", 0.626, 0.7068, 0.6127], ["N", 0.5851, 0.0682, 0.9703], ["N", 0.7527, 0.2646, 0.8922], ["Hf", 0.8327, 0.3477, 0.6933], ["O", 0.2018, 0.3401, 0.7047], ["O", 0.9353, 0.9264, 0.85], ["O", 0.2689, 0.303, 0.8698], ["Hf", 0.3348, 0.7921, 0.8431], ["Hf", 0.6568, 0.8669, 0.6461], ["Hf", 0.6434, 0.5586, 0.6537], ["Hf", 0.1335, 0.1798, 0.7045], ["Hf", 0.8272, 0.6117, 0.7261], ["O", 0.0023, 0.6953, 0.8234], ["Hf", 0.5713, 0.2935, 0.8817], ["O", 0.7593, 0.9919, 0.6874], ["O", 0.2189, 0.796, 0.5929], ["O", 0.7676, 0.3258, 0.5089], ["Hf", 0.6184, 0.0484, 0.5557], ["Hf", 0.6553, 0.6151, 0.8432], ["O", 0.7361, 0.6728, 0.7831], ["Hf", 0.99, 0.5188, 0.824], ["O", 0.1863, 0.8982, 0.8379], ["O", 0.5514, 0.4843, 0.8818], ["N", 0.4908, 0.9577, 0.5143], ["O", 0.5144, 0.7076, 0.9627], ["Hf", 0.3603, 0.8782, 0.5501], ["O", 0.5216, 1.0, 0.6169], ["O", 0.2619, 0.6835, 0.7764], ["N", 0.3052, 0.8092, 0.6775], ["Hf", 0.8915, 0.8728, 0.5681], ["O", 0.2097, 0.0257, 0.9473], ["O", 0.2345, 0.5774, 0.6834], ["Hf", 0.8385, 0.8642, 0.9096]]}, "structure_after_r2scan": {"lattice_angstrom": [[10.99, 0.0, 0.0], [0.0, 10.99, 0.0], [0.0, 0.0, 29.737]], "sites_fractional": [["Si", 0.9657, 0.9808, 0.4604], ["Si", 0.2999, 0.2907, 0.467], ["Si", 0.0467, 0.5098, 0.4697], ["Si", 0.2242, 0.7479, 0.4548], ["Si", 0.5346, 0.0223, 0.4656], ["Si", 0.7255, 0.2376, 0.4666], ["Si", 0.4508, 0.4639, 0.4619], ["Si", 0.78, 0.7732, 0.4692], ["Ge", 0.1344, 0.3631, 0.4185], ["Si", 0.383, 0.1298, 0.4205], ["Ge", 0.1089, 0.8819, 0.4104], ["Si", 0.3745, 0.6276, 0.4161], ["Ge", 0.614, 0.3748, 0.4177], ["Si", 0.8664, 0.132, 0.417], ["Ge", 0.6312, 0.8705, 0.4182], ["Si", 0.8828, 0.6194, 0.4237], ["Si", 0.9991, 0.2475, 0.3713], ["Ge", 0.2536, 0.0072, 0.371], ["Si", 0.9927, 0.7412, 0.3697], ["Ge", 0.249, 0.5011, 0.3698], ["Si", 0.4985, 0.2472, 0.3696], ["Ge", 0.7498, 0.0015, 0.3697], ["Si", 0.5022, 0.7489, 0.3708], ["Ge", 0.7517, 0.5028, 0.3732], ["Si", 0.1236, 0.1264, 0.3234], ["Si", 0.3764, 0.3736, 0.3234], ["Si", 0.1236, 0.6264, 0.3234], ["Si", 0.3764, 0.8736, 0.3234], ["Si", 0.6236, 0.1264, 0.3234], ["Si", 0.8764, 0.3736, 0.3234], ["Si", 0.6236, 0.6264, 0.3234], ["Si", 0.8764, 0.8736, 0.3234], ["Si", 0.9986, 0.0014, 0.2782], ["Si", 0.2514, 0.2486, 0.2782], ["Si", 0.9986, 0.5014, 0.2782], ["Si", 0.2514, 0.7486, 0.2782], ["Si", 0.4986, 0.0014, 0.2782], ["Si", 0.7514, 0.2486, 0.2782], ["Si", 0.4986, 0.5014, 0.2782], ["Si", 0.7514, 0.7486, 0.2782], ["Ge", 0.1236, 0.3736, 0.232], ["Si", 0.3764, 0.1264, 0.232], ["Ge", 0.1236, 0.8736, 0.232], ["Si", 0.3764, 0.6264, 0.232], ["Ge", 0.6236, 0.3736, 0.232], ["Si", 0.8764, 0.1264, 0.232], ["Ge", 0.6236, 0.8736, 0.232], ["Si", 0.8764, 0.6264, 0.232], ["Si", 0.9986, 0.2486, 0.1848], ["Ge", 0.2514, 0.0014, 0.1848], ["Si", 0.9986, 0.7486, 0.1848], ["Ge", 0.2514, 0.5014, 0.1848], ["Si", 0.4986, 0.2486, 0.1848], ["Ge", 0.7514, 0.0014, 0.1848], ["Si", 0.4986, 0.7486, 0.1848], ["Ge", 0.7514, 0.5014, 0.1848], ["Si", 0.1236, 0.1264, 0.1386], ["Si", 0.3764, 0.3736, 0.1386], ["Si", 0.1236, 0.6264, 0.1386], ["Si", 0.3764, 0.8736, 0.1386], ["Si", 0.6236, 0.1264, 0.1386], ["Si", 0.8764, 0.3736, 0.1386], ["Si", 0.6236, 0.6264, 0.1386], ["Si", 0.8764, 0.8736, 0.1386], ["Si", 0.9978, 0.0026, 0.0905], ["Si", 0.2535, 0.2475, 0.0937], ["Si", 0.9966, 0.5078, 0.0934], ["Si", 0.2457, 0.7526, 0.0951], ["Si", 0.4942, 0.0052, 0.0949], ["Si", 0.7553, 0.2453, 0.09], ["Si", 0.5071, 0.4915, 0.0912], ["Si", 0.7541, 0.7447, 0.0941], ["Ge", 0.125, 0.3755, 0.0518], ["Si", 0.3814, 0.1336, 0.0449], ["Ge", 0.1201, 0.8712, 0.0448], ["Si", 0.3736, 0.6253, 0.0539], ["Ge", 0.6227, 0.3537, 0.0385], ["Si", 0.8819, 0.1254, 0.0391], ["Ge", 0.6179, 0.8685, 0.0545], ["Si", 0.8826, 0.6376, 0.0431], ["Si", 0.0049, 0.2752, 0.9983], ["Ge", 0.27, 0.9865, 0.002], ["Si", 0.0241, 0.7377, 0.992], ["Ge", 0.2361, 0.5231, 0.0067], ["Si", 0.5184, 0.2001, 0.987], ["Ge", 0.7158, 0.0015, 0.0024], ["Si", 0.4703, 0.7679, 0.0101], ["Ge", 0.7775, 0.4824, 0.0009], ["Hf", 0.1189, 0.9376, 0.903], ["Hf", 0.0884, 0.9891, 0.7945], ["N", 0.9651, 0.7257, 0.7347], ["O", 0.6597, 0.4822, 0.5868], ["O", 0.5053, 0.1587, 0.8517], ["N", 0.2882, 0.0645, 0.6745], ["O", 0.6377, 0.4269, 0.7043], ["O", 0.0779, 0.7962, 0.6639], ["O", 0.3957, 0.8826, 0.9853], ["O", 0.4976, 0.5119, 0.5108], ["Hf", 0.3337, 0.5285, 0.799], ["Hf", 0.5502, 0.8981, 0.9263], ["N", 0.0637, 0.24, 0.5842], ["Hf", 0.5568, 0.0062, 0.8269], ["O", 0.6877, 0.8962, 0.7867], ["O", 0.4391, 0.8806, 0.7884], ["Hf", 0.2752, 0.3069, 0.9343], ["N", 0.1228, 0.6238, 0.9839], ["N", 0.0265, 0.9908, 0.5855], ["O", 0.1647, 0.441, 0.802], ["O", 0.0653, 0.4742, 0.5239], ["Hf", 0.1764, 0.9333, 0.6355], ["O", 0.2432, 0.7919, 0.9078], ["O", 0.2246, 0.5516, 0.586], ["N", 0.6806, 0.7022, 0.6984], ["O", 0.8476, 0.8277, 0.6357], ["N", 0.7497, 0.2416, 0.7411], ["Hf", 0.5903, 0.6259, 0.5512], ["O", 0.0897, 0.0982, 0.8599], ["O", 0.3148, 0.3136, 0.6181], ["N", 0.2472, 0.8133, 0.5056], ["Hf", 0.3503, 0.4061, 0.6826], ["N", 0.806, 0.4915, 0.8446], ["N", 0.3168, 0.6031, 0.8637], ["O", 0.7926, 0.292, 0.6303], ["O", 0.8347, 0.5209, 0.6672], ["N", 0.0062, 0.788, 0.9367], ["Hf", 0.167, 0.7199, 0.718], ["O", 0.1051, 0.2556, 0.9587], ["N", 0.0312, 0.504, 0.8907], ["O", 0.9779, 0.7154, 0.5591], ["O", 0.4691, 0.2497, 0.6828], ["Hf", 0.9334, 0.8829, 0.6928], ["O", 0.5351, 0.8869, 0.704], ["O", 0.7876, 0.1301, 0.5721], ["N", 0.2489, 0.2596, 0.52], ["O", 0.4339, 0.711, 0.5707], ["Hf", 0.7531, 0.057, 0.7508], ["N", 0.8744, 0.8837, 0.4907], ["O", 0.0395, 0.0251, 0.6705], ["Hf", 0.1397, 0.6708, 0.5425], ["O", 0.4097, 0.4124, 0.7499], ["O", 0.7794, 0.7441, 0.8634], ["O", 0.2853, 0.0299, 0.5822], ["Hf", 0.8755, 0.8031, 0.8019], ["O", 0.4346, 0.9374, 0.8761], ["O", 0.7108, 0.8983, 0.5761], ["O", 0.7053, 0.703, 0.5092], ["N", 0.4594, 0.2748, 0.9422], ["Hf", 0.9371, 0.153, 0.6206], ["Hf", 0.5623, 0.2892, 0.7444], ["Hf", 0.4428, 0.5865, 0.9146], ["O", 0.7544, 0.5266, 0.9438], ["O", 0.5285, 0.729, 0.8802], ["Hf", 0.1399, 0.2615, 0.8269], ["O", 0.8852, 0.4476, 0.7586], ["O", 0.4577, 0.5409, 0.6485], ["O", 0.512, 0.6309, 0.7958], ["Hf", 0.1848, 0.3703, 0.5683], ["O", 0.9007, 0.3713, 0.9789], ["N", 0.6387, 0.1227, 0.4865], ["Hf", 0.8915, 0.1333, 0.87], ["Hf", 0.3249, 0.6613, 0.6302], ["N", 0.9617, 0.2971, 0.84], ["N", 0.1491, 0.1507, 0.7725], ["O", 0.9292, 0.0257, 0.9243], ["O", 0.7772, 0.1227, 0.8174], ["O", 0.6708, 0.9585, 0.8811], ["N", 0.978, 0.2402, 0.6813], ["Hf", 0.3618, 0.9379, 0.7188], ["Hf", 0.4114, 0.1541, 0.6286], ["O", 0.7283, 0.8717, 0.9607], ["O", 0.056, 0.0659, 0.4895], ["Hf", 0.5863, 0.766, 0.7544], ["Hf", 0.7927, 0.3226, 0.8052], ["Hf", 0.1385, 0.1038, 0.5454], ["O", 0.5515, 0.2135, 0.5808], ["N", 0.2924, 0.4929, 0.9471], ["Hf", 0.7062, 0.3051, 0.572], ["O", 0.6088, 0.3444, 0.8098], ["N", 0.9221, 0.9597, 0.7606], ["Hf", 0.1533, 0.6241, 0.9148], ["O", 0.5615, 0.102, 0.763], ["O", 0.1883, 0.8976, 0.7467], ["Hf", 0.8646, 0.4214, 0.9059], ["N", 0.1321, 0.6347, 0.4712], ["O", 0.6293, 0.7034, 0.6128], ["N", 0.5903, 0.0695, 0.9699], ["N", 0.7597, 0.2623, 0.8932], ["Hf", 0.8382, 0.3438, 0.6934], ["O", 0.2039, 0.3339, 0.7028], ["O", 0.9424, 0.924, 0.8499], ["O", 0.2747, 0.3019, 0.8708], ["Hf", 0.3433, 0.7917, 0.8448], ["Hf", 0.6607, 0.8617, 0.6469], ["Hf", 0.6474, 0.5545, 0.6541], ["Hf", 0.1378, 0.1731, 0.7049], ["Hf", 0.8322, 0.6078, 0.7264], ["O", 0.0095, 0.6932, 0.8226], ["Hf", 0.5787, 0.2919, 0.8831], ["O", 0.7645, 0.9866, 0.6873], ["O", 0.2215, 0.7893, 0.5926], ["O", 0.7684, 0.3235, 0.5085], ["Hf", 0.6215, 0.0434, 0.5567], ["Hf", 0.6623, 0.612, 0.8438], ["O", 0.7412, 0.6695, 0.7832], ["Hf", 0.9973, 0.5164, 0.8245], ["O", 0.1952, 0.898, 0.8388], ["O", 0.5558, 0.482, 0.882], ["N", 0.4923, 0.9547, 0.5143], ["O", 0.5195, 0.7087, 0.963], ["Hf", 0.3632, 0.8728, 0.5502], ["O", 0.526, 0.9956, 0.6168], ["O", 0.27, 0.6784, 0.7755], ["N", 0.3096, 0.8053, 0.677], ["Hf", 0.8942, 0.8684, 0.5689], ["O", 0.2185, 0.0289, 0.9473], ["O", 0.2384, 0.5725, 0.6832], ["Hf", 0.8463, 0.8621, 0.9097]]}, "definitions": "The barrier for holes is the channel's valence edge less the insulator's, and that for electrons is the insulator's conduction edge less the channel's. By our own rule, the glass's valence edge passes over one filled level for every 20 anions, which in oxides usually puts it 0.2 to 0.7 eV under the highest, and with nitrogen can put it further. Its conduction edge passes over up to as many empty levels that are spread over fewer than ten atoms.", "run_times": ["r²SCAN and HSE06 on the channel's crystal in our DFT code (8 atoms): 120 s on 16 vCPUs (Intel Xeon).", "melt, quench and vibrations of the glass with PET-MAD, 6 runs (104 atoms): 945 to 2,884 s each on 4 vCPUs (AMD EPYC, Intel Xeon).", "r²SCAN relaxation of the glass in our DFT code, 6 runs (104 atoms): 218 to 362 s each on 16 vCPUs (AMD EPYC, Intel Xeon).", "levels of the glass in our DFT code, once with HSE06 and twice with dielectric-dependent PBE0, 6 runs (104 atoms): 527 to 971 s each on 16 vCPUs (AMD EPYC, Intel Xeon).", "melt and quench of the insulator on the channel with PET-MAD, 10 runs (217 atoms): 574 to 1,238 s each on 16 vCPUs (AMD EPYC, Intel Xeon).", "r²SCAN relaxation of the stack in our DFT code, 10 runs (217 atoms): 210 to 657 s each on 16 vCPUs (AMD EPYC, Intel Xeon)."]}